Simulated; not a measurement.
{"formula": "BaLaIr4Ge4", "space_group": "P4/mmm", "property": "Bader charges", "method": {"name": "r²SCAN, with Bader's analysis of the density", "program": "our DFT code", "known_error": "In our tests on over 100 crystals, our DFT code's and VASP's mean charges of an element differed by 0.01 e in the median, and by about 0.3 e at most, in perchlorates, where our DFT code's match a calculation with all the electrons."}, "notes": ["A Bader charge is not an oxidation state: in a salt it's usually smaller, and in an alloy it also counts how the atoms share the space.", "Our own script averages the atoms' charges, and gives any maximum of the density on a bond between two like atoms of a non-metal or metalloid to those atoms.", "Electrons between the atoms, as in an electride, count as an atom's unless the density has a maximum there.", "The values leave out spin–orbit coupling."], "values": {"mean_charges_e": {"Ba": 1.28, "La": 1.63, "Ir": -0.82, "Ge": 0.09}, "mean_basin_volumes_Å3": {"Ba": 25.2, "La": 20.6, "Ir": 21.2, "Ge": 17.2}}, "structure": {"cell": {"a": 4.202, "c": 11.289}, "sites": [["Ba", "1a", 0, 0, 0], ["La", "1d", 0.5, 0.5, 0.5], ["Ir", "4i", 0, 0.5, 0.2668], ["Ge", "2g", 0, 0, 0.3784], ["Ge", "2h", 0.5, 0.5, 0.1505]], "relaxed_in": "r²SCAN", "starting_structure": "a calculated one, made by putting other elements into a structure from the Materials Project or the Crystallography Open Database and relaxing it with the learned potential PET-OMat"}, "ground_state": {"method": "r²SCAN", "program": "our DFT code", "energy_above_hull_meV_per_atom": 28, "magnetic_order": "none"}, "run_times": {"this_property": ["Our DFT code, r²SCAN single point with Bader charges (10 atoms, 432 k-points): 40 s on 4 vCPUs (AMD EPYC)."]}}